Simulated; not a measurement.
{"formula": "C18H20N8O2Pt", "space_group": "P-1", "property": "relaxed structure and formation energy", "method": {"name": "r²SCAN+rVV10", "program": "dft", "known_error": "On molecular and organic crystals with hydrogen in our tests, none with a Hubbard U, it put 14 formation energies 0.1 eV per atom below their measured enthalpies, and made volumes 5% too small, on average. Its competing phases and elements may have used any of our builds. Put on one zero, their energies agreed within 0.13 meV per atom in nine of ten, but about one magnetic run in fifty ended in another state."}, "notes": ["The values with spin–orbit coupling rest on a further run, with no atom moved. All the others leave it out.", "The hull is built from a list of measured and predicted phases of these elements, in the same method. Most of those were relaxed by a learned potential and then loosely by DFT, which in a few left the potential's cell as it was.", "In our tests the cohesive energies of 22 transition metals missed by 0.4 eV per atom on average, and a compound carries its elements' errors in proportion.", "The formation energy leaves out zero-point energy, which matters with so much hydrogen, and in our tests those of compounds rich in N–H bonds lay 0.06 to 0.19 eV per atom below their measured enthalpies.", "The cohesive energy is relative to free atoms, and not to free molecules.", "An organic compound can lie far above the hull and still keep, since its bonds change only over high barriers.", "The groups are judged by their atoms' distances, and leave out bonds to metals.", "A label such as C1 counts that element's sites, in the structure's order.", "The formation energy is relative to fcc Pt, graphite, O₂ molecules, N₂ molecules and H₂ molecules.", "Our list of phases has no other structure of this formula, so none was compared.", "In a crystal of molecules, the gap in r²SCAN+rVV10 was typically 35 to 45% narrower than by G₀W₀ in our tests.", "With spin–orbit coupling a gap in r²SCAN+rVV10 is usually too narrow, so it needn't be nearer the real one than the gap without."], "values": {"formation_energy_eV_per_atom": -0.116, "energy_above_hull_meV_per_atom": 191, "cohesive_energy_eV_per_atom": 4.93, "band_gap_eV": 2.83, "gap_is_direct": false, "least_direct_gap_eV": 3.05, "density_g_per_cm3": 2.06, "volume_Å3_per_atom": 9.46, "magnetic_order": "none", "formation_energy_with_spin_orbit_eV_per_atom": -0.115, "band_gap_with_spin_orbit_eV": 2.64, "least_direct_gap_with_spin_orbit_eV": 2.85, "covalent_groups_of_non_metals_per_formula_unit": {"CN": 4, "C14H20N4O2": 1}, "dimensions_of_bonding": 0, "is_polar": false, "nearest_neighbours_Å": {"O–H": 0.97, "N–H": 1.03, "C–H": 1.08, "C–N": 1.16, "C–C": 1.38, "Pt–C": 1.97}, "neighbours": {"Pt": "4 C (2 at 1.97 and 2 at 1.98 Å) [PtC₄ square]", "C1 and C4": "1 N at 1.16 to 1.17 Å and 1 Pt at 1.97 to 1.98 Å (N–C–Pt 178 to 179°)", "C2 and C3": "2 H at 1.09 Å (108 to 109° apart), 1 N at 1.46 Å and 1 C at 1.51 to 1.52 Å (N–C–C 109 to 110°)", "C5": "1 H at 1.09 Å, 1 O at 1.42 Å and 2 C at 1.51 and 1.52 Å", "C6": "2 N at 1.32 Å (122° apart) and 1 C at 1.47 Å", "C7 and C9": "1 H at 1.08 Å and 2 C at 1.38 to 1.40 Å (C–C–C 120°)", "C8": "3 C (2 at 1.40 and 1 at 1.47 Å)", "O": "1 H at 0.97 Å and 1 C at 1.42 Å", "N1 and N4": "1 C at 1.16 to 1.17 Å", "N2 and N3": "1 H at 1.03 Å and 2 C at 1.32 to 1.46 Å (C–N–C 122 to 123°)", "H1, H2, H3, H4, H5, H7 and H10": "1 C at 1.08 to 1.09 Å", "H6 and H8": "1 N at 1.03 Å, facing 1 N at 1.79 to 1.84 Å (N–H···N 166 to 170°)", "H9": "1 O at 0.97 Å, facing 1 N at 1.92 Å (O–H···N 171°)"}, "lowest_mixture_of_other_formulas": [{"formula": "NH3", "space_group": "P2_13", "share_of_atoms": 0.327, "formation_energy_eV_per_atom": -0.365, "structure_is_from": "the Materials Project"}, {"formula": "C", "share_of_atoms": 0.327}, {"formula": "NH4CH2O2N", "space_group": "Ibam", "share_of_atoms": 0.225, "formation_energy_eV_per_atom": -0.731, "structure_is_from": "the Materials Project"}, {"formula": "C3H6N6", "space_group": "P2_1/c", "share_of_atoms": 0.102, "formation_energy_eV_per_atom": -0.23}, {"formula": "Pt", "share_of_atoms": 0.02}], "energy_above_that_mixture_meV_per_atom": 191}, "structure": {"cell": {"a": 4.506, "b": 10.385, "c": 10.81, "alpha": 68.81, "beta": 79.78, "gamma": 88.81}, "sites": [["Pt", "1a", 0, 0, 0], ["C", "2i", 0.1127, 0.1784, 0.8508], ["C", "2i", 0.1679, 0.6442, 0.5406], ["C", "2i", 0.157, 0.8573, 0.5924], ["C", "2i", 0.231, 0.0534, 0.115], ["C", "2i", 0.2665, 0.7969, 0.485], ["C", "2i", 0.3048, 0.6442, 0.7497], ["C", "2i", 0.3235, 0.6144, 0.9859], ["C", "2i", 0.4064, 0.5693, 0.878], ["C", "2i", 0.4173, 0.5458, 0.1072], ["O", "2i", 0.4141, 0.1852, 0.5446], ["N", "2i", 0.1774, 0.2824, 0.7601], ["N", "2i", 0.2503, 0.5761, 0.673], ["N", "2i", 0.2696, 0.7779, 0.7148], ["N", "2i", 0.3682, 0.0819, 0.1836], ["H", "2i", 0.0762, 0.3665, 0.4523], ["H", "2i", 0.0893, 0.1458, 0.3861], ["H", "2i", 0.1687, 0.8506, 0.3953], ["H", "2i", 0.1817, 0.7018, 0.9759], ["H", "2i", 0.2416, 0.9639, 0.5611], ["H", "2i", 0.2417, 0.4699, 0.711], ["H", "2i", 0.2798, 0.5936, 0.4732], ["H", "2i", 0.373, 0.831, 0.7614], ["H", "2i", 0.3413, 0.209, 0.6237], ["H", "2i", 0.349, 0.5815, 0.1901]], "relaxed_in": "r²SCAN+rVV10", "before_relaxation": {"source": "a measured one from the Crystallography Open Database", "space_group": "P-1", "cell": {"a": 4.648, "b": 10.438, "c": 10.846, "alpha": 68.98, "beta": 80.69, "gamma": 88.85}, "sites": [["Pt", "1a", 0, 0, 0], ["C", "2i", 0.1062, 0.1786, 0.8521], ["C", "2i", 0.1702, 0.6443, 0.5405], ["C", "2i", 0.1708, 0.857, 0.5902], ["C", "2i", 0.2266, 0.0541, 0.1158], ["C", "2i", 0.2695, 0.7942, 0.4853], ["C", "2i", 0.3092, 0.6447, 0.7491], ["C", "2i", 0.3257, 0.6128, 0.9858], ["C", "2i", 0.4084, 0.5687, 0.8786], ["C", "2i", 0.4177, 0.544, 0.1073], ["O", "2i", 0.4195, 0.1908, 0.5434], ["N", "2i", 0.1653, 0.2818, 0.7645], ["N", "2i", 0.2475, 0.576, 0.6747], ["N", "2i", 0.2852, 0.7775, 0.7125], ["N", "2i", 0.3559, 0.0833, 0.1841], ["H", "2i", 0.0438, 0.3634, 0.4541], ["H", "2i", 0.045, 0.1448, 0.3908], ["H", "2i", 0.1855, 0.8439, 0.4024], ["H", "2i", 0.2067, 0.6898, 0.9757], ["H", "2i", 0.2442, 0.9537, 0.5572], ["H", "2i", 0.2527, 0.4858, 0.7066], ["H", "2i", 0.2639, 0.5985, 0.4797], ["H", "2i", 0.3388, 0.8203, 0.7624], ["H", "2i", 0.3589, 0.2046, 0.6147], ["H", "2i", 0.362, 0.5737, 0.1806]]}}, "measured": ["Measured at 173 K: a = 4.648 Å, b = 10.438 Å, c = 10.846 Å, α = 68.98°, β = 80.69° and γ = 88.85° (Dechambenoit et al., Chemical communications (Cambridge, England), 2007; COD 7102270). The relaxed volume is 4.3% smaller. In the measured cell, the relaxed fractional coordinates put every atom but H within 0.08 Å of its measured place, and every H within 0.21 Å. A measured place of H is often rough, above all where it was found with X-rays, which hardly see H and put it too near the atom that it is bonded to."], "notes_on_the_results": {"notes": ["DFT reaches this structure both by itself and after a learned potential has taken the relaxation's first steps. No distortion of lower symmetry was looked for, except any that an order of spins or orbitals brings, so the crystal may be unstable against one.", "The strongest bonds, judged by their lengths, form separate C₁₄H₂₀O₂N₄ and PtC₄N₄ groups, and the shortest contact between those is N–H at 1.79 Å. Between atoms other than H it is N–N at 2.81 Å.", "No moments survive from a start with parallel spins.", "The band gap is indirect, from the zone-boundary point k = (0.5, 0, 0) to Γ. The least direct gap lies at Γ. Here k is in the reciprocal axes of the conventional cell."]}, "run_times": {"relaxation_and_ground_state": ["The learned potential PET-MAD, first guess at the structure, which DFT may not use (49 atoms): 27 s on 4 vCPUs (Intel Xeon).", "r²SCAN+rVV10 single point, 3 runs (49 atoms): from 8 s (16 k-points) to 11 s (20 k-points, spin-polarised) on 16 vCPUs (AMD EPYC), summing to 29 s.", "r²SCAN+rVV10 relaxation, 5 runs (49 atoms): from 10 s (20 k-points, 2 steps) to 36 s (20 k-points, 14 steps) on 16 vCPUs (AMD EPYC), summing to 97 s.", "r²SCAN+rVV10 single point with band energies, 2 runs (49 atoms, 20 k-points): 11 s (bands at 69 k-points) and 12 s (bands at 31 k-points) on 16 vCPUs (AMD EPYC).", "r²SCAN+rVV10+SOC single point with band energies, 2 runs (49 atoms, 16 k-points): 20 s (bands at 10 k-points) and 21 s (with a search for the band edges over many further k-points) on 16 vCPUs (AMD EPYC).", "Together these used 52 vCPU-minutes."]}}